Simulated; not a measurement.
{"formula": "Rb2HgF8", "space_group": "C2/m", "property": "relaxed structure and formation energy", "method": {"name": "r²SCAN", "program": "our DFT code", "known_error": "On oxides and halides in our tests, it missed measured formation enthalpies by 0.07 eV per atom and volumes by 1% on average. Its competing phases and elements may have used any of our builds. Put on one zero, their energies agreed within 0.13 meV per atom in nine of ten, but about one magnetic run in fifty ended in another state."}, "notes": ["DFT took every step of the relaxation. No distortion of lower symmetry was looked for, except any that an order of spins or orbitals brings, so the crystal may be unstable against one.", "The values with spin–orbit coupling rest on a further run, with no atom moved and the spins started along c. All the others leave it out. In our tests on six compounds, our DFT code and VASP differed by 0.01 eV per atom on average in the coupling's effect on the formation energy.", "The hull is built from a list of measured and predicted phases of these elements, in the same method. Most of those were relaxed by a learned potential and then loosely by DFT, which in a few left the potential's cell as it was.", "A label such as F1 counts that element's sites, in the structure's order.", "The formation energy is relative to bcc Rb, solid Hg and F₂ molecules.", "Our list of phases has no other structure of this formula, so none was compared.", "Its gap is called direct or indirect in the zone of the magnetic cell, which is twice as large as the crystal's primitive cell and folds its bands.", "r²SCAN can choose the wrong magnetic order, or give one to a crystal that really has none."], "caution": "Some of these results are doubtful; see the notes after them.", "structure": {"cell": {"a": 10.808, "b": 6.105, "c": 6.968, "beta": 117.57}, "sites": [["Rb", "4i", 0.2634, 0, 0.7498], ["Hg", "2a", 0, 0, 0], ["F", "4i", 0.1802, 0, 0.2979], ["F", "4i", 0.4262, 0, 0.4545], ["F", "8j", 0.0807, 0.2395, 0.8802]], "relaxed_in": "r²SCAN", "before_relaxation": {"source": "a calculated one from the Alexandria database", "space_group": "C2/m", "cell": {"a": 11.166, "b": 6.536, "c": 6.964, "beta": 119.39}, "sites": [["Rb", "4i", 0.2612, 0, 0.7605], ["Hg", "2a", 0, 0, 0], ["F", "4i", 0.1854, 0, 0.3101], ["F", "4i", 0.4249, 0, 0.4496], ["F", "8j", 0.0808, 0.2284, 0.8811]]}}, "values": {"formation_energy_eV_per_atom": -1.627, "energy_above_hull_meV_per_atom": 28, "cohesive_energy_eV_per_atom": 2.44, "band_gap_eV": 1.06, "gap_is_direct": true, "least_direct_gap_eV": 1.06, "density_g_per_cm3": 4.27, "volume_Å3_per_atom": 18.52, "magnetic_order": "antiferromagnetic", "kind_of_order_is_decided_in_this_method": true, "net_moment_μB_per_formula_unit": 0.0, "formation_energy_with_spin_orbit_eV_per_atom": -1.637, "band_gap_with_spin_orbit_eV": 1.02, "dimensions_of_bonding": 3, "is_polar": false, "nearest_neighbours_Å": {"F–F": 1.42, "Hg–F": 2.07, "Rb–F": 2.83}, "neighbours": {"Rb": "8 F at 2.83 to 3.27 Å [4 more F at 3.50 to 3.58 Å]", "Hg": "6 F (4 at 2.07 and 2 at 2.09 Å) [HgF₆ octahedron]", "F1": "1 Hg at 2.09 Å and 3 Rb (1 at 2.85 and 2 at 3.16 Å)", "F2": "1 F at 1.42 Å and 1 Rb at 3.27 Å", "F3": "1 Hg at 2.07 Å and 2 Rb at 2.83 and 2.92 Å"}, "shortest_distances_of_other_pairs_Å": {"Rb–Hg": 3.84}, "lowest_mixture_of_other_formulas": [{"formula": "Rb2HgF6", "space_group": "P-3m1", "share_of_atoms": 0.818, "formation_energy_eV_per_atom": -2.011, "structure_is_from": "OQMD"}, {"formula": "F2", "space_group": "C2/c", "share_of_atoms": 0.182, "formation_energy_eV_per_atom": -0.048, "structure_is_from": "the Materials Project"}], "energy_above_that_mixture_meV_per_atom": 28}, "notes_on_the_results": {"notes": ["Started from a learned potential's guess instead, DFT relaxes the crystal into another form, which isn't clearly lower.", "At its size, the gap in r²SCAN is typically 20 to 40% too narrow, by our tests, and can be under half the real one."]}, "run_times": {"relaxation_and_ground_state": ["The learned potential PET-MAD, first guess at the structure, which DFT may not use (11 atoms): 11 s on 4 vCPUs (Intel Xeon).", "Our DFT code, r²SCAN single point, 15 runs (11 atoms): from 8 s (72 k-points, light settings) to 30 s (240 k-points) on 4 vCPUs (Intel Xeon), summing to 3.9 min.", "Our DFT code, r²SCAN single point, 12 runs (spin-polarised): from 6 s (22 atoms, 30 k-points, light settings) to 21 s (11 atoms, 6×6×6 k-mesh) on 16 vCPUs (Intel Xeon), summing to 2.4 min.", "Our DFT code, r²SCAN relaxation, 8 runs (spin-polarised): from 8 s (11 atoms, 48 k-points, 2 steps) to 67 s (11 atoms, 200 k-points, 15 steps) on 16 vCPUs (Intel Xeon), summing to 4.1 min.", "Our DFT code, r²SCAN single point with band energies, 3 runs (22 atoms, spin-polarised): from 10 s (18 k-points, bands at 12 k-points) to 70 s (108 k-points, bands at 108 k-points) on 16 vCPUs (Intel Xeon), summing to 2.1 min.", "Our DFT code, r²SCAN+SOC single point with band energies (22 atoms, 18 k-points, bands at 12 k-points): 41 s on 16 vCPUs (Intel Xeon).", "Together these used 2.8 vCPU-hours."]}}